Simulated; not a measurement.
{"formula": "MgCd7Te8", "space_group": "F-43m", "property": "surface energy and band edges", "of": {"face": "(1 1 0)", "termination": "half a plane of Cd4Te4, with MgCd3Te4 at 2.30 Å beneath it as cut"}, "method": {"name": "r²SCAN+rVV10 on a slab, with HSE06 for the band edges that are marked so", "program": "dft", "known_error": "In our tests on ten faces, ionisation energies were on average 0.4 eV off in HSE06 and 0.8 in r²SCAN, and up to 1.1 and 1.7 too low (MgO), and seven faces' affinities 0.3 and 0.4 eV off on average, and up to 0.9 and 1.2; the surface energy is untested."}, "notes": ["The cut leaves half of one plane on each side, and a face that ends in a whole plane can have very different values.", "The cut breaks 6.7 Cd–Te (2.82 Å) bonds per nm², for the two new faces together.", "The slab is bare and stoichiometric. A learned potential (PET-OMat) chose its cut and starting positions, from which r²SCAN+rVV10 relaxed it, with its middle held. A reconstruction may have been missed.", "The remaining notes are on the crystal's structure and ground state.", "The gap in r²SCAN+rVV10 is typically 20 to 30% too narrow, by our tests.", "With spin–orbit coupling a gap in r²SCAN+rVV10 is usually too narrow, so it needn't be nearer the real one than the gap without."], "caution": "The crystal's structure or ground state is in some doubt; see the notes after the results.", "values": {"surface_energy_J_per_m2": 0.47, "ionisation_energy_eV": 5.73, "electron_affinity_eV": 4.36, "ionisation_energy_hse06_eV": 5.97, "electron_affinity_hse06_eV": 4.21, "gap_at_face_eV": 1.37, "tensile_surface_stress_averaged_over_directions_N_per_m": 0.2, "outer_atoms_move_out_from_slab_middle_A": {"Te": 0.19, "Cd": -0.66}}, "structure": {"cell": {"a": 13.013}, "sites": [["Mg", "4a", 0, 0, 0], ["Cd", "4b", 0.5, 0.5, 0.5], ["Cd", "24g", 0.0007, 0.25, 0.25], ["Te", "16e", 0.1236, 0.1236, 0.1236], ["Te", "16e", 0.625, 0.625, 0.625]], "relaxed_in": "r²SCAN+rVV10", "starting_structure": "an ordered model of a disordered alloy, made by putting other elements into a structure from the Materials Project or the Crystallography Open Database and relaxing it with the learned potential PET-OMat", "slab": {"atoms": 80, "thickness_A": 23.0, "surface_cell": {"a": 9.2, "b": 13.01, "gamma": 90.0}}}, "ground_state": {"method": "r²SCAN+rVV10", "program": "dft", "energy_above_hull_meV_per_atom": 1, "magnetic_order": "none"}, "notes_on_the_results": {"notes": ["The values leave out spin–orbit coupling, which takes the crystal's gap from 1.37 to 1.11 eV, and can move both band edges.", "Another cut of this face gives 0.39 J/m², as the mean of its two sides.", "The remaining notes are on the crystal's structure and ground state.", "The ground state's band edges weren't searched for again with spin–orbit coupling, so its gap with that may be too wide."]}, "run_times": {"this_property": ["The learned potential PET-OMat, first guess at the structure, which DFT may not use (16 atoms): 8 s on 4 vCPUs (Intel Xeon).", "The learned potential PET-OMat, screening and relaxations of candidate slabs, 4 runs (at most 128 atoms): from 54 s (1 face) to 3.6 min (7 faces) on 16 vCPUs, summing to 7.0 min.", "r²SCAN+rVV10 single point, 26 runs: from 15 s (32 atoms, 9 k-points, cell with vacuum) to 11 min (96 atoms, 20 k-points, cell with vacuum) on 16 vCPUs, summing to 67 min.", "r²SCAN+rVV10 single point, 4 runs: from 26 s (16 atoms, 36 k-points) to 63 s (16 atoms, 72 k-points) on 4 vCPUs (AMD EPYC), summing to 2.6 min.", "r²SCAN+rVV10 relaxation in a fixed cell, 10 runs (4 k-points, cell with vacuum): from 45 s (48 atoms, 4 steps) to 6.0 min (96 atoms, 7 steps) on 16 vCPUs, summing to 25 min.", "r²SCAN+rVV10 single point with band energies, 5 runs (cell with vacuum): from 48 s (48 atoms, 9 k-points, bands at 8 k-points) to 11 min (96 atoms, 6 k-points, bands at 14 k-points) on 16 vCPUs, summing to 30 min.", "r²SCAN+rVV10 single point with band energies, 2 runs (16 atoms, bands at 1 k-point): 10 s (16 k-points) and 14 s (3×3×3 k-mesh) on 4 vCPUs (AMD EPYC).", "HSE06 single point (16 atoms, 3×3×3 k-mesh): 21 s on 16 vCPUs (AMD EPYC).", "HSE06 single point, 3 runs (cell with vacuum): from 15 min (32 atoms, 4 k-points) to 43 min (48 atoms, 2 k-points) on 16 vCPUs (AMD EPYC), summing to 85 min.", "HSE06 single point (64 atoms, 4 k-points, cell with vacuum): 4.8 h on 32 vCPUs (Intel Xeon).", "HSE06 single point, out of memory (64 atoms, 4 k-points, cell with vacuum): 19 s on 16 vCPUs (AMD EPYC).", "Together these used 213 vCPU-hours.", "These runs were for 8 cuts of its faces together."]}}